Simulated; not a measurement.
{"formula": "Rb2SrGeCl6", "space_group": "P2_1/c", "property": "refractive index and optical absorption", "method": {"name": "r²SCAN+rVV10 by independent particles, moved to HSE06's gap, without excitons, local fields, phonons or spin–orbit coupling", "program": "dft", "known_error": "In our tests on 54 crystals with direct gaps over 1.2 eV, it missed the refractive index measured below the gap by 3% on average, while Abbe numbers were about a quarter too high, and absorption near the edge was often only half the measured."}, "notes": ["The onsets rest on HSE06's gap, which is too narrow in such halides, and leave out excitons, which lower a real edge and so take back part of that error. In our tests on five, that gap lay from 1.5 eV under the measured edge of absorption to 0.3 above it.", "Coordinates of k are in the reciprocal axes of the conventional cell.", "The remaining notes are on the crystal's structure and ground state.", "The gap of a halide in r²SCAN+rVV10 is typically 25 to 35% too narrow, by our tests."], "values": {"refractive_index_at_long_wavelengths": 1.78, "electronic_permittivity": 3.15, "refractive_index_at_589_nm": 1.82, "birefringence_at_long_wavelengths": 0.007, "birefringence_at_589_nm": 0.007, "abbe_number": 25, "onset_of_direct_absorption_at_1_per_μm_eV": 4.87, "onset_above_band_gap_eV": 0.08, "onset_of_direct_absorption_at_10_per_μm_eV": 4.99, "direct_absorption_at_589_nm_per_μm": 0, "efficiency_of_an_ideal_solar_cell_0.5_μm_thick_by_direct_absorption_percent": 0.0}, "structure": {"cell": {"a": 7.348, "b": 7.714, "c": 12.904, "beta": 124.21}, "sites": [["Rb", "4e", 0.2731, 0.0687, 0.7512], ["Sr", "2a", 0, 0, 0], ["Ge", "2d", 0.5, 0, 0.5], ["Cl", "4e", 0.173, 0.0176, 0.2598], ["Cl", "4e", 0.247, 0.6902, 0.0434], ["Cl", "4e", 0.3601, 0.208, 0.0451]], "relaxed_in": "r²SCAN+rVV10", "starting_structure": "a calculated one from the Alexandria database"}, "ground_state": {"method": "r²SCAN+rVV10", "program": "dft", "energy_above_hull_meV_per_atom": 56, "magnetic_order": "none"}, "notes_on_the_results": {"notes": ["Every transition is moved up by 0.64 eV, which makes the least direct gap 4.84 eV, as in HSE06. The band gap in HSE06 is 4.79 eV, and without phonons nothing is absorbed between the two.", "The transition across r²SCAN+rVV10's least direct gap, at the zone-boundary point k = (0.5, 0, 0), is allowed: its Kane energy 2|p|²/m is 1.63 eV, as a mean over polarisations. That is summed over the 2 transitions within about 0.03 eV of the lowest. Another strong transition lies only 0.09 eV higher, and isn't counted.", "The polarisations' onsets lie close together: their spread, from where one reaches 1 per μm to where all do, is 0.08 eV.", "Up to 12 eV, the mean ε₂, smoothed by 0.1 eV, has peaks of 5.1 at 5.3 eV, 5.3 at 7.3 eV, 2.9 at 8.6 eV and 3.1 at 10.1 eV."]}, "run_times": {"this_property": ["HSE06 single point with band energies (20 atoms, 8 k-points, bands at 7 k-points): 31 s on 16 vCPUs (Intel Xeon).", "r²SCAN+rVV10 single point with independent-particle optics (20 atoms, 36 k-points, 200 bands, k·p interpolation between the k-points): 83 s on 16 vCPUs (Intel Xeon).", "r²SCAN+rVV10 single point with independent-particle optics (20 atoms, 36 k-points, 1 k-point for the optics, 61 empty bands): 20 s on 16 vCPUs (Intel Xeon).", "Together these used 36 vCPU-minutes."]}}